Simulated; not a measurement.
{"formula": "Ba3AuIn3Ge2", "space_group": "P-62m", "property": "band gap", "method": {"name": "HSE06, without phonons or spin–orbit coupling", "program": "dft", "known_error": "In our tests HSE06 closed several narrow gaps, of up to 0.3 eV, and an optical one of 0.75 eV. A zero can also be false where the real crystal has a lower symmetry."}, "structure": {"cell": {"a": 7.885, "c": 4.893}, "sites": [["Ba", "3f", 0.418, 0, 0], ["Au", "1a", 0, 0, 0], ["In", "3g", 0.761, 0, 0.5], ["Ge", "2d", "1/3", "2/3", 0.5]], "relaxed_in": "r²SCAN", "starting_structure": "a calculated one from the Alexandria database"}, "values": {"band_gap_eV": 0.0, "band_gap_with_spin_orbit_eV": null}, "ground_state": {"method": "r²SCAN", "program": "dft", "energy_above_hull_meV_per_atom": 95, "band_gap_eV": 0.0, "band_gap_with_spin_orbit_eV": 0.0, "magnetic_order": "none"}, "notes_on_the_results": {"notes": ["HSE06 with spin–orbit coupling wasn't run, since so plain a metal would have no gap with it either."]}, "run_times": {"this_property": ["HSE06 single point with band energies (9 atoms, 96 k-points, bands at 3 k-points): 42 s on 16 vCPUs (AMD EPYC)."]}}